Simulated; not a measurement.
{"material": "amorphous Fe₆₂B₁₇Co₁₄Ni₇", "nominal_atomic_percent": {"B": 17.0, "Co": 14.0, "Fe": 62.0, "Ni": 7.0}, "how_its_cells_were_made": "The learned potential PET-OMat-S 1.0 cooled 4 melts of about 100 atoms (starting temperature 2700 to 3000 K) at 73 to 82 K/ps, with its pressure corrected to DFT's, to 45% of their starting temperature, and then to 300 K in a few ps. VASP, in r²SCAN at one k-point, with collinear spin from a ferromagnetic start, then relaxed each glass's atoms and volume at 0 K. So fast a quench leaves more disorder than a real glass has, and the composition may really crystallise or unmix.", "cell": "Number 3 of 4. One cell's values scatter about the glass's.", "atoms_in_the_cell": {"B": 16, "Co": 14, "Fe": 61, "Ni": 7}, "structure": {"method": "A learned potential's quench, relaxed in r²SCAN by VASP.", "cubic_cell_side_angstrom": 10.14, "positions_angstrom": {"B": [[7.31, 4.17, 6.72], [3.01, 3.37, 6.03], [9.1, 2.73, 3.99], [5.46, 7.83, 3.56], [9.92, 2.19, 6.59], [7.74, 9.8, 4.14], [5.96, 6.91, 9.49], [2.26, 6.74, 6.5], [2.19, 1.77, 9.39], [5.95, 0.27, 9.47], [2.48, 1.12, 3.99], [5.12, 9.64, 6.48], [4.74, 6.53, 8.27], [0.18, 5.62, 1.95], [7.01, 3.12, 8.18], [7.87, 1.97, 1.11]], "Co": [[9.15, 8.61, 5.52], [5.94, 9.74, 3.07], [8.01, 6.05, 5.23], [0.37, 9.72, 1.19], [1.57, 3.67, 9.39], [7.77, 2.04, 6.74], [6.17, 4.98, 8.33], [7.61, 1.57, 3.16], [1.1, 5.91, 8.27], [1.99, 1.34, 1.15], [4.23, 7.71, 6.58], [3.64, 1.5, 5.61], [5.46, 2.93, 9.46], [8.68, 5.32, 7.79]], "Fe": [[2.77, 3.07, 3.35], [7.72, 3.75, 10.07], [0.16, 4.37, 3.76], [8.91, 7.74, 7.7], [5.4, 1.16, 7.7], [3.87, 0.65, 2.28], [5.8, 5.1, 0.57], [9.36, 3.07, 8.37], [4.05, 5.18, 2.1], [5.91, 1.4, 1.15], [7.94, 9.91, 1.56], [3.96, 9.37, 4.59], [7.15, 8.67, 9.7], [8.98, 7.63, 1.39], [6.05, 5.81, 3.54], [9.04, 0.99, 5.06], [1.28, 3.71, 1.59], [7.65, 7.85, 3.45], [3.75, 3.0, 0.91], [7.89, 6.3, 9.77], [5.8, 5.68, 6.06], [6.37, 8.32, 5.37], [1.29, 0.01, 5.3], [1.56, 1.53, 7.43], [7.66, 1.32, 9.23], [8.06, 5.48, 2.19], [2.06, 5.93, 0.57], [5.38, 3.21, 6.51], [6.36, 7.3, 1.54], [3.93, 6.6, 4.59], [0.43, 1.54, 2.94], [7.1, 3.56, 4.62], [3.62, 5.2, 6.99], [9.89, 1.79, 0.21], [9.79, 6.76, 3.7], [0.13, 6.32, 6.13], [9.23, 9.51, 9.41], [3.51, 2.76, 8.09], [2.72, 8.92, 0.63], [3.14, 9.89, 7.23], [9.2, 3.91, 5.79], [1.18, 2.48, 5.07], [6.39, 3.52, 2.17], [9.75, 9.29, 3.38], [1.73, 7.82, 4.67], [3.64, 7.73, 2.52], [5.19, 9.22, 0.9], [2.77, 7.51, 8.56], [9.83, 4.92, 0.04], [1.15, 7.66, 2.06], [1.94, 5.02, 5.23], [6.29, 0.82, 5.28], [9.55, 0.31, 7.34], [1.14, 3.92, 7.1], [4.93, 8.82, 8.58], [2.03, 5.71, 3.04], [0.5, 7.6, 9.74], [1.06, 8.5, 7.17], [9.04, 3.36, 2.03], [7.19, 9.72, 7.41], [1.45, 10.0, 9.14]], "Ni": [[5.17, 2.07, 3.6], [1.99, 9.64, 2.98], [3.92, 0.78, 9.69], [4.23, 7.03, 0.25], [3.76, 4.89, 9.34], [4.39, 4.19, 4.59], [6.65, 7.25, 7.6]]}}, "density": {"method": "The volume that VASP's r²SCAN gave after the learned potential's quench.", "known_error": "Against 31 measured amorphous metals it was 3% high on average, and its root-mean-square error in a change was 9%.", "g_per_cm3": 7.67}}